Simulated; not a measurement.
{"formula": "Fe2Co3Ge", "space_group": "P-3m1", "property": "plasma frequency and Fermi velocity", "method": {"name": "r²SCAN", "program": "The DFT code and BoltzTraP2 26.3.1", "known_error": "In our tests on 28 metals, its plasma frequencies missed the measured ones by 13% in the median and were mostly too high, most of all in the magnets Fe and FeSn, at 1.7 and 2.6 times the measured."}, "notes": ["BoltzTraP2 interpolated the bands from 336 irreducible k-points. The sums over the Fermi surface are at 300 K, without spin–orbit coupling. The plasma frequency is Drude's, unscreened. All electrons are taken to have one mean free path λ, which isn't calculated. Correlations that make electrons heavier are left out.", "These are the figures of the magnetic order that is given, and can change much with that order.", "The remaining notes are on the crystal's structure and ground state.", "r²SCAN puts the magnetic metals Cr, Fe and Co too low in energy beside many of their compounds, so one that has been made can seem unstable, most of all where that element is among its competing phases.", "r²SCAN can give a metal moments that are too large, or that the real one lacks, and can choose the wrong order."], "values": {"plasma_frequency_eV": 5.78, "rms_fermi_velocity_1e5_m_per_s": 9.53, "resistivity_times_mean_free_path_1e-16_ohm_m2": 14.8, "lowest_plasma_frequency_eV": 5.71, "highest_plasma_frequency_eV": 5.81, "resistivity_times_mean_free_path_along_best_axis_1e-16_ohm_m2": 14.4, "resistivity_times_mean_free_path_along_worst_axis_1e-16_ohm_m2": 15.7, "spin_polarisation_of_current_percent": 100}, "structure": {"cell": {"a": 4.026, "c": 4.959}, "sites": [["Fe", "2d", "1/3", "2/3", 0.1686], ["Co", "1a", 0, 0, 0], ["Co", "2d", "1/3", "2/3", 0.673], ["Ge", "1b", 0, 0, 0.5]], "relaxed_in": "r²SCAN", "starting_structure": "a calculated one from the Alexandria database"}, "ground_state": {"method": "r²SCAN", "program": "dft", "energy_above_hull_meV_per_atom": 5, "magnetic_order": "ferromagnetic"}, "notes_on_the_results": {"notes": ["The plasma frequency is 5.81 eV in the ab plane and 5.71 along c, with a root mean square of 5.78.", "The resistivity times λ is 14.4 × 10⁻¹⁶ Ω m² in the ab plane and 15.7 along c, with a harmonic mean of 14.8.", "The mean plasma frequency is 5.77 eV for the majority spin and 0.27 eV for the minority spin, which add in squares. In these sums the two spins have 0.15 and 0.02 states per eV and atom, with root-mean-square velocities of 10.1 and 1.36 × 10⁵ m/s. With one relaxation time, the current's spin polarisation is 100%, in favour of the majority spin."]}, "run_times": {"this_property": ["r²SCAN single point with band energies, 3 runs (6 atoms, 1,152 k-points, spin-polarised): from 10 s (bands at 131 k-points) to 17 s (bands at 336 k-points) on 16 vCPUs (AMD EPYC), summing to 40 s.", "BoltzTraP2, band interpolation and Boltzmann transport, 2 runs (6 atoms, 7 bands): 20 s (131 irreducible k-points) and 24 s (336 irreducible k-points) on 4 vCPUs (AMD EPYC).", "Together these used 14 vCPU-minutes."]}}